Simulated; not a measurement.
{"formula": "YTiSi2O7", "space_group": "C2", "property": "electric field gradients and quadrupole couplings", "method": {"name": "r²SCAN+U (U = 1.4 eV on Ti)", "program": "dft", "known_error": "In our tests on 74 crystals, none a known magnet or with a U, 83 quadrupole couplings lay typically 10% from the measured ones, but small ones can be far off, and in four salts with nearly degenerate d orbitals Fe's Mössbauer splittings were mostly 1.6 to 3 times too large."}, "notes": ["The gradients are for atoms at rest. Vzz is the tensor's principal value of largest size. A coupling is the size of eQVzz/h, for the isotope's tabulated quadrupole moment Q (Stone, IAEA, INDC(NDS)-0833, 2021). A site's number counts its element's sites in the structure's order.", "The gradients are those of the magnetic state, whose order, uneven filling of the orbitals or slight distortion can give a site a gradient or an asymmetry that the structure's symmetry forbids. Where it makes a site's atoms differ, the largest is given. An NQR line leaves out the hyperfine field of that order, which would split it.", "The remaining notes are on the crystal's structure and ground state.", "r²SCAN+U can choose the wrong magnetic order, or give one to a crystal that really has none.", "A U can give moments to a compound with one d electron that really has none, as it does the metal SrVO₃, and VO₂, whose ions really pair."], "caution": "Some of these results are doubtful; see the notes after them.", "structure": {"cell": {"a": 6.653, "b": 8.604, "c": 4.641, "beta": 100.57}, "sites": [["Y", "2a", 0, 0, 0], ["Ti", "2a", 0, 0.614, 0], ["Si", "4c", 0.2206, 0.293, 0.4142], ["O", "2b", 0, 0.2433, 0.5], ["O", "4c", 0.1187, 0.8003, 0.2797], ["O", "4c", 0.2104, 0.453, 0.228], ["O", "4c", 0.2354, 0.6463, 0.791]], "relaxed_in": "r²SCAN+U (U = 1.4 eV on Ti)", "starting_structure": "a calculated one from the Alexandria database"}, "values": {"sites": {"Y": {"Vzz_1e21_V_per_m2": 12.7, "asymmetry": 0.75}, "Ti": {"Vzz_1e21_V_per_m2": 4.69, "asymmetry": 0.04, "Vzz_axis": "towards a neighbouring O", "isotope": "49Ti", "quadrupole_coupling_size_MHz": 28.0, "highest_NQR_line_MHz": 6.0}, "Si": {"Vzz_1e21_V_per_m2": 2.43, "asymmetry": 0.75}, "O1": {"Vzz_1e21_V_per_m2": 7.94, "asymmetry": 0.29, "isotope": "17O", "quadrupole_coupling_size_MHz": 4.92, "highest_NQR_line_MHz": 1.45}, "O2": {"Vzz_1e21_V_per_m2": 5.58, "asymmetry": 0.73, "isotope": "17O", "quadrupole_coupling_size_MHz": 3.46, "highest_NQR_line_MHz": 0.956}, "O3": {"Vzz_1e21_V_per_m2": 5.57, "asymmetry": 0.81, "isotope": "17O", "quadrupole_coupling_size_MHz": 3.45, "highest_NQR_line_MHz": 0.941}, "O4": {"Vzz_1e21_V_per_m2": 4.88, "asymmetry": 0.23, "isotope": "17O", "quadrupole_coupling_size_MHz": 3.02, "highest_NQR_line_MHz": 0.896}}}, "ground_state": {"method": "r²SCAN+U", "program": "dft", "energy_above_hull_meV_per_atom": 0, "magnetic_order": "ferromagnetic", "kind_of_order_is_decided_in_this_method": false}, "notes_on_the_results": {"notes": ["Where the asymmetry is near 1, Vzz's sign and axis say little.", "The remaining notes are on the crystal's structure and ground state.", "The magnetic order is undecided, since the lowest states are too close to rank with confidence.", "The gap depends on the order: in r²SCAN+U and on the same k-points, another state, with opposed spins and no net moment, has a gap that is 0.08 eV wider.", "The electrons with a U may settle in several states, and this is the lowest that a search found in this cell."]}, "run_times": {"this_property": ["r²SCAN+U single point with electric field gradients (11 atoms, 360 k-points, spin-polarised): 30 s on 16 vCPUs (AMD EPYC)."]}}